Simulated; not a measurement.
{"series": "Permittivity and gap: perovskite KMO₃, as a (111) film at −2% biaxial strain", "what_changes": "M", "about": "These values are gathered from the members' own records, and the series may have further members that aren't given here. A pair of members is compared in the methods that have both. The methods disagree on it if two put it in opposite orders, each by more than any stated margin, and it's otherwise too close to tell if one is within that margin. Signs are counted likewise. A percentage is null where the mean size is within the margin. Agreement between methods doesn't show that they're right.", "quantities": [{"quantity": "1000 over the static permittivity normal to the film", "methods_and_checks": [{"for": ["Nb"], "about": "DFT in VASP at 0 K, in small ordered cells, from structures that the learned potential PET-MAD proposed. Each functional has its own relaxations. A ferroelectric cell's permittivity is that of one frozen domain. So a dopant or strain that makes it more polar can lower it here, and yet raise it at room temperature, by bringing the Curie point nearer. No such permittivity has a check against measurements. Of the checks against measurements that bear on such cells, r²SCAN+rVV10 passed 2 and missed 3, as the members' records say."}, {"for": ["Ta"], "about": "DFT in VASP at 0 K, in small ordered cells, from structures that the learned potential PET-MAD proposed. Each functional has its own relaxations. A ferroelectric cell's permittivity is that of one frozen domain. So a dopant or strain that makes it more polar can lower it here, and yet raise it at room temperature, by bringing the Curie point nearer. No such permittivity has a check against measurements. Of the checks against measurements that bear on such cells, r²SCAN+rVV10 passed 2 and missed 3, as the members' records say. "}]}, {"quantity": "1000 over the mean static permittivity", "methods_and_checks": [{"for": ["Nb"], "about": "DFT in VASP at 0 K, in small ordered cells, from structures that the learned potential PET-MAD proposed. Each functional has its own relaxations. A ferroelectric cell's permittivity is that of one frozen domain. So a dopant or strain that makes it more polar can lower it here, and yet raise it at room temperature, by bringing the Curie point nearer. No such permittivity has a check against measurements. Of the checks against measurements that bear on such cells, r²SCAN+rVV10 passed 2 and missed 3, as the members' records say."}, {"for": ["Ta"], "about": "DFT in VASP at 0 K, in small ordered cells, from structures that the learned potential PET-MAD proposed. Each functional has its own relaxations. A ferroelectric cell's permittivity is that of one frozen domain. So a dopant or strain that makes it more polar can lower it here, and yet raise it at room temperature, by bringing the Curie point nearer. No such permittivity has a check against measurements. Of the checks against measurements that bear on such cells, r²SCAN+rVV10 passed 2 and missed 3, as the members' records say. "}]}, {"quantity": "the permittivity between fields of ±1 MV/cm normal to the film", "methods_and_checks": ["DFT in VASP at 0 K, in small ordered cells, from structures that the learned potential PET-MAD proposed. Each functional has its own relaxations. Of the checks against measurements that bear on such cells, r²SCAN+rVV10 passed none and missed 1, as the members' records say."]}, {"quantity": "the gap, in eV", "methods_and_checks": ["DFT in VASP at 0 K, in small ordered cells, from structures that the learned potential PET-MAD proposed. Each functional has its own relaxations, but for the hybrids and any G₀W₀, which are on the r²SCAN+rVV10 structures. Of the checks against measurements that bear on such cells, HSE06 passed 1 and missed none, as the members' records say."], "agreement": {"margin": 0.02, "all methods": {"on_each_pair's_order": {"agree": 1, "disagree": 0}}, "PBEsol against r²SCAN+rVV10": {"on_each_pair's_order": {"agree": 1, "disagree": 0}, "mean_difference": -0.485, "mean_absolute_difference_as_percent_of_the_mean_size": 18.9}, "LDA against r²SCAN+rVV10": {"on_each_pair's_order": {"agree": 1, "disagree": 0}, "mean_difference": -0.61, "mean_absolute_difference_as_percent_of_the_mean_size": 23.8}, "HSE06 against r²SCAN+rVV10": {"on_each_pair's_order": {"agree": 1, "disagree": 0}, "mean_difference": 0.955, "mean_absolute_difference_as_percent_of_the_mean_size": 37.3}, "dielectric-dependent hybrid against r²SCAN+rVV10": {"on_each_pair's_order": {"agree": 1, "disagree": 0}, "mean_difference": 1.12, "mean_absolute_difference_as_percent_of_the_mean_size": 43.7}}}]}